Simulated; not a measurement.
{"formula": "NH4F", "space_group": "P6_3mc", "property": "spin–orbit splittings at the band edges", "method": {"name": "r²SCAN with spin–orbit coupling", "program": "dft", "known_error": "In our tests on 11 semiconductors with no atom heavier than tellurium, r²SCAN's split-off energies were typically 5% under the measured ones (in Carrier and Wei, arXiv:cond-mat/0403409), while its gaps are usually too narrow, and its spin splittings have had only one test against measurement (Sakano et al., arXiv:1205.3005)."}, "notes": ["The bands, and so the gap, were made self-consistent with spin–orbit coupling, with no atom moved.", "The remaining notes are on the crystal's structure and ground state.", "A real form can lie above another if it is made at high pressure or temperature. DFT can also misrank two forms, as r²SCAN puts rutile above anatase, and hcp Co above bcc.", "In a crystal of molecules, the gap in r²SCAN+rVV10 was typically 35 to 45% narrower than by G₀W₀ in our tests."], "caution": "The crystal's structure or ground state is in some doubt; see the notes after the results.", "values": {"r²SCAN_gap_without_the_coupling_eV": 6.59, "r²SCAN_gap_with_the_coupling_eV": 6.58, "valence_top_at": "K", "conduction_bottom_at": "Γ", "valence_spin_splitting_meV": 0, "conduction_spin_splitting_meV": 0, "conduction_spin_splitting_coefficient_α_eV_Å": "under 0.05"}, "structure": {"cell": {"a": 4.42, "c": 7.123}, "sites": [["N", "2b", "1/3", "2/3", 0], ["H", "2b", "1/3", "2/3", 0.1462], ["H", "6c", 0.4617, 0.5383, 0.9517], ["F", "2b", "1/3", "2/3", 0.3781]], "relaxed_in": "r²SCAN+rVV10", "starting_structure": "a measured one, of the deuterated compound, from the Crystallography Open Database"}, "ground_state": {"method": "r²SCAN+rVV10", "program": "dft", "energy_above_hull_meV_per_atom": 11, "magnetic_order": "none"}, "notes_on_the_results": {"notes": ["Without the coupling, neither edge is a threefold level that lies clear of the other bands, so no split-off energy is given.", "Spins at the valence edge: the band's two branches lie within 1 meV of each other. The edge is a valley away from the k-points at which time reversal makes them meet, so it has no linear coefficient. Of such points the band comes nearest to the edge at M, 25 meV lower, near which its branches part by 2αk, with α of 0.07 eV Å along [0 1 0], under 0.05 along [2 1 0], and next to nothing at right angles to both.", "Spins at the conduction edge: the band's two branches lie within 1 meV of each other. Near Γ they have no splitting that is linear in k, or one with a coefficient under 0.05 eV Å.", "The remaining notes are on the crystal's structure and ground state.", "The crystal lies 11 meV per atom above another structure of this formula, one from our own calculations in space group P-43m."]}, "run_times": {"this_property": ["r²SCAN single point, 2 runs (12 atoms): 8 s (100 k-points) and 13 s (486 k-points) on 4 vCPUs (Intel Xeon).", "r²SCAN single point with band energies, 2 runs (12 atoms, 100 k-points): 9 s (bands at 12 k-points) and 14 s (bands at 65 k-points) on 4 vCPUs (Intel Xeon).", "r²SCAN+SOC single point with band energies (12 atoms, 100 k-points, with a search for the band edges over many further k-points): 13 s on 16 vCPUs (Intel Xeon).", "Together these used 6.4 vCPU-minutes."]}}